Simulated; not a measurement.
{"formula": "LaCo2SiC", "space_group": "Cmcm", "property": "electric field gradients and quadrupole couplings", "method": {"name": "r²SCAN", "program": "dft", "known_error": "In our tests on 74 crystals, none a known magnet or with a U, 83 quadrupole couplings lay typically 10% from the measured ones, but small ones can be far off, and in four salts with nearly degenerate d orbitals Fe's Mössbauer splittings were mostly 1.6 to 3 times too large."}, "notes": ["The gradients are for atoms at rest. Vzz is the tensor's principal value of largest size. A coupling is the size of eQVzz/h, for the isotope's tabulated quadrupole moment Q (Stone, IAEA, INDC(NDS)-0833, 2021).", "The gradients are those of the magnetic state, whose order, uneven filling of the orbitals or slight distortion can give a site a gradient or an asymmetry that the structure's symmetry forbids. Where it makes a site's atoms differ, the largest is given. An NQR line leaves out the hyperfine field of that order, which would split it.", "The remaining notes are on the crystal's structure and ground state.", "r²SCAN puts the magnetic metals Cr, Fe and Co too low in energy beside many of their compounds, so one that has been made can seem unstable, most of all where that element is among its competing phases."], "caution": "Some of these results are doubtful; see the notes after them.", "values": {"sites": {"La": {"Vzz_1e21_V_per_m2": -9.66, "asymmetry": 0.05, "isotope": "139La", "quadrupole_coupling_size_MHz": 48.1, "highest_NQR_line_MHz": 10.3}, "Co": {"Vzz_1e21_V_per_m2": 4.51, "asymmetry": 0.37, "Vzz_axis": "along b", "isotope": "59Co", "quadrupole_coupling_size_MHz": 45.8, "highest_NQR_line_MHz": 9.68}, "Si": {"Vzz_1e21_V_per_m2": 1.87, "asymmetry": 0.22}, "C": {"Vzz_1e21_V_per_m2": -2.93, "asymmetry": 0.36}}}, "structure": {"cell": {"a": 3.953, "b": 10.642, "c": 6.767}, "sites": [["La", "4c", 0, 0.4418, 0.25], ["Co", "8f", 0, 0.162, 0.0579], ["Si", "4c", 0, 0.7243, 0.25], ["C", "4a", 0, 0, 0]], "relaxed_in": "r²SCAN", "starting_structure": "a calculated one from the Alexandria database"}, "ground_state": {"method": "r²SCAN", "program": "dft", "energy_above_hull_meV_per_atom": 76, "magnetic_order": "antiferromagnetic", "kind_of_order_is_decided_in_this_method": false}, "notes_on_the_results": {"notes": ["By Löwdin's projections, Co's d orbitals hold 7.83 electrons, and dxy + dx²−y² − (dxz + dyz)/2 − dz² is +0.32, with z along the axis of Vzz. These counts move charge from anions to cations, so they compare only between sites with like neighbours, and to about 0.03 electron. A positive imbalance makes Vzz more positive, but uneven p orbitals, which aren't counted, often outweigh it.", "At La, Si and C, a coarser mesh of k-points may change the gradient by up to a quarter, or by 0.04 × 10²¹ V/m² where it is small.", "The remaining notes are on the crystal's structure and ground state.", "The magnetic order is undecided, since the lowest states are too close to rank with confidence. DFT often gives a metal weak moments that the real one lacks, so this one's may not be real."]}, "run_times": {"this_property": ["r²SCAN single point with electric field gradients, 2 runs (20 atoms, spin-polarised): 68 s (336 k-points) and 1.9 min (648 k-points) on 16 vCPUs (Intel Xeon).", "r²SCAN single point (20 atoms, 400 k-points, spin-polarised): 87 s on 16 vCPUs (Intel Xeon).", "Together these used 72 vCPU-minutes."]}}